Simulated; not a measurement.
{"formula": "Sc2IrZn", "space_group": "P4/mmm", "property": "plasma frequency and Fermi velocity", "method": {"name": "r²SCAN", "program": "The DFT code and BoltzTraP2 26.3.1", "known_error": "In our tests on 28 metals, its plasma frequencies missed the measured ones by 13% in the median and were mostly too high, most of all in the magnets Fe and FeSn, at 1.7 and 2.6 times the measured."}, "notes": ["BoltzTraP2 interpolated the bands from 660 irreducible k-points. The sums over the Fermi surface are at 300 K, without spin–orbit coupling. The plasma frequency is Drude's, unscreened. All electrons are taken to have one mean free path λ, which isn't calculated. Correlations that make electrons heavier are left out."], "values": {"plasma_frequency_eV": 3.99, "rms_fermi_velocity_1e5_m_per_s": 5.34, "resistivity_times_mean_free_path_1e-16_ohm_m2": 17.0, "lowest_plasma_frequency_eV": 3.64, "highest_plasma_frequency_eV": 4.62, "resistivity_times_mean_free_path_along_best_axis_1e-16_ohm_m2": 13.3, "resistivity_times_mean_free_path_along_worst_axis_1e-16_ohm_m2": 19.8}, "structure": {"cell": {"a": 3.21, "c": 6.779}, "sites": [["Sc", "2g", 0, 0, 0.2396], ["Ir", "1c", 0.5, 0.5, 0], ["Zn", "1d", 0.5, 0.5, 0.5]], "relaxed_in": "r²SCAN", "starting_structure": "a calculated one from the Open Quantum Materials Database"}, "ground_state": {"method": "r²SCAN", "program": "dft", "energy_above_hull_meV_per_atom": 7, "magnetic_order": "none"}, "notes_on_the_results": {"notes": ["The plasma frequency is 3.64 eV in the ab plane and 4.62 along c, with a root mean square of 3.99. On their own k-mesh, these sums have 0.37 states per eV and atom at the Fermi level.", "The resistivity times λ is 19.8 × 10⁻¹⁶ Ω m² in the ab plane and 13.3 along c, with a harmonic mean of 17.0."]}, "run_times": {"this_property": ["r²SCAN single point with band energies, 5 runs (4 atoms, 576 k-points): from 9 s (bands at 108 k-points) to 13 s (bands at 320 k-points) on 4 vCPUs (AMD EPYC), summing to 55 s.", "BoltzTraP2, band interpolation and Boltzmann transport, 3 runs (4 atoms, 4 bands): from 7 s (108 irreducible k-points) to 10 s (660 irreducible k-points) on 4 vCPUs (AMD EPYC), summing to 25 s.", "Together these used 5.3 vCPU-minutes."]}}